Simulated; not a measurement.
{"what": "The passage of one Ni atom through monolayer GaS with no defect.", "series": ["Metals through monolayer GaS with no defect (the metal changes)", "Ni through openings in monolayer GaS (the opening changes)", "Ni through sheets with no defect (the sheet changes)"], "method": "Plane-wave PAW DFT in our DFT code, with a smooth cutoff about 480 eV, Gaussian smearing of 0.01 eV, a dipole correction and a search for lower electronic states at each minimum and top. Structures, and every value that names no other method, are from r²SCAN+rVV10 on Γ alone, at its own lattice constant. The values of HSE06+rVV10, rev-vdW-DF2, RPBE are single points at those structures, and not their own minima or saddles. HSE06's rVV10 has our DFT code's own fitted damping. RPBE has no dispersion. Each value under energies includes the change that r²SCAN+rVV10 gave on a Γ-centred 3×3 k-mesh. The periodic cell is neutral, with one guest, and the sheet free-standing, with no substrate, metal film or field. Energies are static, with no zero-point or thermal terms, and with collinear spin and no spin–orbit coupling.", "search": "The learned potential PET-MAD-S 1.6 proposed the structures: it dropped the atom on up to ten spots of each face (or of one, where they're alike) and put it at 16 random places in the sheet, all within 2.7 Å of the cell's middle, and relaxed 3 ways through, of which 2 had their minima relaxed in DFT. The minima and tops given here were then relaxed in r²SCAN+rVV10, with every atom free and the cell fixed, the tops by a climbing elastic band. The atom was also dropped on any of the usual sites that those lacked in r²SCAN+rVV10 itself. The path is the lowest over all those hops, which may be joined through copies by symmetry. Hops that looked far lower than the highest weren't climbed. No path was tried on which the atom stays behind in place of one of the sheet's, so a lower route may exist. The landings and the path were chosen on the coarser k-mesh. In choosing the deepest minimum, one more within 0.15 eV of the lowest was also compared on the finer one.", "lab_check": "The barriers are unchecked, as we found no measured one for a metal's passage through a known opening. Against related measurements, mostly on supported sheets or bulk crystals, r²SCAN+rVV10 missed two of our marks. Taking a top under the free atom's energy plus 0.3 eV as passable, it gave 4 of 5 reported outcomes (3 of them inferred with DFT's help), but not the only one that was blocked, Au at bilayer silica. For K on graphene it gave a binding 46% (0.46 eV) stronger, and a height just over 7% lower, than those on graphite, against marks of 25% and 7%. It met our marks on 6 bond lengths in graphene's holes (1.2% off on average; 4 are EXAFS fits of N-doped carbon powders) and on adatoms' sites and magnetism (5 of 6 right, but not Co's site).", "known_errors": "The search can miss a lower path or minimum. A second one, with other random starts and twice the effort, moved 5 of 58 random cases' barriers by over 0.1 eV: one down by 0.4 eV (53%), and four up by 8 to 14%. Another learned potential led DFT to a barrier over 0.1 eV lower in 2 of 27 (by 4 to 5%), and to such a deeper minimum in 1 of 28 (by 7% of its binding). Cells about twice as large moved 10 barriers by 0.05 eV on average (1.5% of their mean, but 45% of the smallest), and their binding energies by up to 7%, though the cases that depend most on the k-mesh weren't among them. In 4 cases VASP, on the same structures, differed by up to 0.02 eV in the barrier (at most 8%) and up to 0.13 eV in the binding energy (29% of that one).", "definitions": "A minimum counts if the guest has pulled none of the sheet's atoms from its place, or else only where no other was found. A landing is the lowest such one that an atom dropped from that side relaxed into, which can lie within the sheet, or at which the proposed paths stopped at over 2.8 Å from the middle on that side, if the way from there has the same top. A barrier is the path's top over that landing, so it leaves out the energy to get away again afterwards. The binding energy is the free atom's and the empty sheet's, less that of the deepest minimum that counts, which needn't lie on the path. A height is over the sheet's middle plane, as that lies about the atom. The solid metal is fcc Ni. An atom is out of its place if it has lost over half of its bonds or, except at a landing, if the guest has taken its site. Such exchanges weren't searched for, and can lie much deeper.", "empty_sheet": {"cell": "Ga32S32", "unstrained_lattice_constant_A": 3.577, "faces_are_alike": true, "widest_straight_channel_radius_to_the_nuclei_A": 2.06, "cell_moment_muB": {"r²SCAN+rVV10": 0.0, "HSE06+rVV10": 0.0, "rev-vdW-DF2": 0.0, "RPBE": 0.0}, "highest_filled_and_lowest_empty_level_from_the_upper_vacuum_eV": {"r²SCAN+rVV10": [-6.58, -3.68], "HSE06+rVV10": [-6.94, -3.62]}}, "free_atom_moment_muB": {"r²SCAN+rVV10": 2.0, "HSE06+rVV10": 2.0, "rev-vdW-DF2": 2.0, "RPBE": 2.0}, "outcome": "A trap lies on the path, out of which the atom has to climb about 1.8 eV in r²SCAN+rVV10, more than the barrier from above.", "energies": {"barrier_from_above_eV": {"r²SCAN+rVV10": 0.85, "HSE06+rVV10": 0.78, "rev-vdW-DF2": 0.79, "RPBE": 0.83}, "binding_energy_eV": {"r²SCAN+rVV10": 3.86, "HSE06+rVV10": 3.03, "rev-vdW-DF2": 3.92, "RPBE": 3.11}, "top_over_the_free_atom_eV": {"r²SCAN+rVV10": -2.08, "HSE06+rVV10": -1.31, "rev-vdW-DF2": -2.32, "RPBE": -1.48}, "top_over_the_deepest_minimum_eV": {"r²SCAN+rVV10": 1.78, "HSE06+rVV10": 1.72, "rev-vdW-DF2": 1.6, "RPBE": 1.63}, "deepest_minimum_over_the_solid_metal_eV": {"r²SCAN+rVV10": 0.99}, "top_over_the_solid_metal_eV": {"r²SCAN+rVV10": 2.77}}, "agreement": {"barrier_from_above": "The 4 functionals span 0.07 eV (8% of r²SCAN+rVV10's value), and agree on the sign.", "binding_energy": "The 4 functionals span 0.89 eV (23% of r²SCAN+rVV10's value), and agree on the sign.", "top_over_the_free_atom": "The 4 functionals span 1.01 eV (49% of r²SCAN+rVV10's value), and agree on the sign."}, "landing_from_above": {"height_A": 2.19, "nearest_neighbours_A": {"S": [2.19, 2.19, 2.2], "Ga": [2.35, 2.36, 2.36]}, "guest_hirshfeld_moment_muB": 0.0, "guest_bader_charge_e": 0.16, "largest_move_of_a_sheet_atom_A": 0.18, "cell_moment_muB": {"r²SCAN+rVV10": 0.0, "HSE06+rVV10": 0.0, "rev-vdW-DF2": 0.0, "RPBE": 0.0}, "highest_filled_and_lowest_empty_level_from_the_upper_vacuum_eV": {"r²SCAN+rVV10": [-5.95, -3.75], "HSE06+rVV10": [-6.51, -3.67]}}, "deepest_minimum": {"height_A": 0.0, "nearest_neighbours_A": {"S": [2.28, 2.28], "Ga": [2.48, 2.48, 2.48, 2.48, 2.48, 2.48]}, "guest_hirshfeld_moment_muB": 0.0, "guest_bader_charge_e": -0.08, "largest_move_of_a_sheet_atom_A": 0.09, "cell_moment_muB": {"r²SCAN+rVV10": 0.0, "HSE06+rVV10": 0.0, "rev-vdW-DF2": 0.0, "RPBE": 0.0}, "highest_filled_and_lowest_empty_level_from_the_upper_vacuum_eV": {"r²SCAN+rVV10": [-5.41, -3.67], "HSE06+rVV10": [-5.7, -3.6]}}, "top_of_the_path": {"height_A": 0.84, "nearest_neighbours_A": {"Ga": [2.23, 2.27, 2.34], "S": [2.37, 2.46]}, "guest_hirshfeld_moment_muB": 0.0, "guest_bader_charge_e": 0.03, "largest_move_of_a_sheet_atom_A": 0.32, "cell_moment_muB": {"r²SCAN+rVV10": 0.0, "HSE06+rVV10": 0.0, "rev-vdW-DF2": 0.0, "RPBE": 0.0}, "highest_filled_and_lowest_empty_level_from_the_upper_vacuum_eV": {"r²SCAN+rVV10": [-5.35, -4.09], "HSE06+rVV10": [-5.92, -3.91]}, "energy_of_bending_the_sheet_alone_eV": 0.52}, "path": {"about": "From above to below, in r²SCAN+rVV10, without the finer mesh. Energies count from the landing from above, and the images' include the smearing's entropy.", "steps": [{"minimum_eV": 0.0, "height_A": 2.19, "nearest_neighbours_A": {"S": [2.19, 2.19, 2.2], "Ga": [2.35, 2.36, 2.36]}}, {"hop": "climbed", "top_eV": 0.83, "images_height_A": [2.19, 0.84, 0.01, 0.33, -0.0], "images_eV": [0.0, 0.83, 0.06, -0.16, 0.06], "images_cell_moment_muB": [0, 0, 0, 0, 0], "its_dips_relaxed": [{"minimum_eV": -0.93, "height_A": 0.33, "nearest_neighbours_A": {"Ga": [2.3, 2.3, 2.3, 2.42, 2.42, 2.42], "S": [2.38]}}]}, {"minimum_eV": 0.06, "height_A": -0.0, "nearest_neighbours_A": {"Ga": [2.37, 2.37, 2.37, 2.37, 2.37, 2.37]}}, {"hop": "a copy of another by symmetry", "top_eV": 0.83, "images_height_A": [0.0, -0.33, -0.01, -0.84, -2.19], "images_eV": [0.06, -0.16, 0.06, 0.83, 0.0], "images_cell_moment_muB": [0, 0, 0, 0, 0], "its_dips_relaxed": [{"minimum_eV": -0.93, "height_A": -0.33, "nearest_neighbours_A": {"Ga": [2.3, 2.3, 2.3, 2.42, 2.42, 2.42], "S": [2.38]}}]}, {"minimum_eV": 0.0, "height_A": -2.19, "nearest_neighbours_A": {"S": [2.19, 2.19, 2.2], "Ga": [2.35, 2.36, 2.36]}}]}, "structures": {"about": "Cartesian positions in Å, from r²SCAN+rVV10, of the guest and of 24 of the sheet's atoms about its way.", "cell": [[14.308, 0.0, 0.0], [-7.154, 12.391, 0.0], [0.0, 0.0, 19.0]], "empty": ["Ga 0.00 2.07 1.22", "Ga 0.00 2.07 -1.22", "S 1.79 1.03 2.29", "S 1.79 1.03 -2.29", "S 0.00 4.13 2.29", "S 0.00 4.13 -2.29", "Ga 1.79 -1.03 1.22", "Ga 1.79 -1.03 -1.22", "S 3.58 -2.07 2.29", "S 3.58 -2.07 -2.29", "Ga 3.58 2.07 1.22", "Ga 3.58 2.07 -1.22", "S -3.58 -2.07 2.29", "S -3.58 -2.07 -2.29", "Ga -3.58 2.07 1.22", "Ga -3.58 2.07 -1.22", "S -1.79 1.03 2.29", "S -1.79 1.03 -2.29", "Ga 0.00 -4.13 1.22", "Ga 0.00 -4.13 -1.22", "Ga -1.79 -1.03 1.22", "Ga -1.79 -1.03 -1.22", "S 0.00 -2.07 2.29", "S 0.00 -2.06 -2.29"], "landing_from_above": ["Ni 0.00 0.00 2.23", "Ga 0.00 2.13 1.23", "Ga 0.00 2.09 -1.21", "S 1.89 1.09 2.42", "S 1.78 1.03 -2.27", "S 0.00 4.16 2.33", "S 0.00 4.14 -2.32", "Ga 1.85 -1.07 1.23", "Ga 1.81 -1.05 -1.21", "S 3.60 -2.08 2.33", "S 3.59 -2.07 -2.32", "Ga 3.59 2.07 1.19", "Ga 3.58 2.06 -1.24", "S -3.60 -2.08 2.33", "S -3.59 -2.07 -2.32", "Ga -3.59 2.07 1.19", "Ga -3.58 2.07 -1.24", "S -1.89 1.09 2.42", "S -1.78 1.03 -2.27", "Ga 0.00 -4.14 1.19", "Ga 0.00 -4.13 -1.24", "Ga -1.85 -1.07 1.23", "Ga -1.81 -1.05 -1.21", "S 0.00 -2.19 2.42", "S 0.00 -2.05 -2.27"], "deepest_minimum": ["Ni 0.00 -2.07 0.00", "Ga 0.00 2.05 1.22", "Ga 0.00 2.05 -1.22", "S 1.79 1.05 2.32", "S 1.79 1.05 -2.32", "S 0.00 4.13 2.28", "S 0.00 4.13 -2.28", "Ga 1.86 -0.99 1.23", "Ga 1.86 -0.99 -1.23", "S 3.59 -2.07 2.32", "S 3.59 -2.07 -2.32", "Ga 3.57 2.07 1.22", "Ga 3.57 2.07 -1.22", "S -3.59 -2.07 2.32", "S -3.59 -2.07 -2.32", "Ga -3.57 2.07 1.22", "Ga -3.57 2.07 -1.22", "S -1.79 1.05 2.32", "S -1.79 1.05 -2.32", "Ga 0.00 -4.22 1.23", "Ga 0.00 -4.22 -1.23", "Ga -1.86 -0.99 1.23", "Ga -1.87 -0.99 -1.23", "S 0.00 -2.07 2.28", "S 0.00 -2.06 -2.28"], "top_of_the_path": ["Ni -0.12 -0.17 0.85", "Ga 0.10 2.12 1.23", "Ga 0.03 2.04 -1.24", "S 1.88 1.09 2.40", "S 1.81 1.05 -2.35", "S 0.00 4.13 2.31", "S 0.00 4.13 -2.32", "Ga 1.95 -1.00 1.31", "Ga 1.73 -0.95 -1.18", "S 3.63 -2.10 2.34", "S 3.53 -2.04 -2.26", "Ga 3.61 2.08 1.22", "Ga 3.57 2.07 -1.22", "S -3.71 -2.14 2.40", "S -3.59 -2.07 -2.34", "Ga -3.54 2.05 1.20", "Ga -3.56 2.07 -1.24", "S -1.78 0.99 2.25", "S -1.78 1.04 -2.31", "Ga 0.01 -4.09 1.22", "Ga 0.00 -4.11 -1.21", "Ga -2.07 -1.19 1.23", "Ga -1.78 -1.02 -1.21", "S -0.03 -2.05 2.30", "S 0.00 -2.06 -2.30"]}, "run_times": ["relaxation with r²SCAN+rVV10 in our DFT code (4 atoms): 8 s on 8 vCPUs (AMD EPYC).", "starting structures, relaxed by the learned potential PET-MAD-S 1.6 (64 atoms): 28 s on 4 vCPUs (AMD EPYC).", "r²SCAN+rVV10 relaxations in our DFT code, with searches for lower electronic states, 12 runs (64 to 65 atoms): 24 to 913 s each on 16 vCPUs (AMD EPYC, Intel Xeon).", "a search for resting places and paths, by the learned potential PET-MAD-S 1.6 (65 atoms): 256 s on 8 vCPUs (AMD EPYC).", "r²SCAN+rVV10 climbing elastic band in our DFT code, with a search for lower electronic states at its top, 3 runs (65 atoms): 242 to 338 s each on 16 vCPUs (AMD EPYC).", "single points in our DFT code, with searches for lower electronic states, by r²SCAN+rVV10, rev-vdW-DF2, RPBE, 6 runs (1 to 65 atoms): 107 to 471 s each on 16 vCPUs (AMD EPYC, AMD EPYC 9755, Intel Xeon).", "HSE06+rVV10 single point in our DFT code, started from r²SCAN+rVV10's, with searches for lower electronic states, 5 runs (1 to 65 atoms): 18 to 39 s each on one H200.", "single points in our DFT code, with searches for lower electronic states, by r²SCAN+rVV10 (64 atoms): 40 s on 16 vCPUs (Intel Xeon).", "r²SCAN+rVV10 relaxation of the solid metal in our DFT code (1 atoms): 8 s on 8 vCPUs (AMD EPYC)."]}